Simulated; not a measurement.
{"formula": "PuBr3F", "space_group": "P1", "property": "Bader charges", "method": {"name": "r²SCAN+rVV10, with Bader's analysis of the density", "program": "our DFT code", "known_error": "In our tests on over 100 crystals, our DFT code's and VASP's mean charges of an element differed by 0.01 e in the median, and by about 0.3 e at most, in perchlorates, where our DFT code's match a calculation with all the electrons."}, "notes": ["Sites are numbered by element in the order of the structure's list, and are given only where an element's atoms differ by 0.05 e or more.", "A Bader charge is not an oxidation state: in a salt it's usually smaller, and in an alloy it also counts how the atoms share the space.", "Our own script averages the atoms' charges, and gives any maximum of the density on a bond between two like atoms of a non-metal or metalloid to those atoms.", "The values leave out spin–orbit coupling.", "The remaining notes are on the crystal's structure and ground state.", "A partly filled 5f shell has several states in r²SCAN, and a calculation can end in one that is up to 0.1 eV per atom above the lowest, with another gap and another ranking of the magnetic orders.", "r²SCAN puts the filled 5f levels of plutonium too high and the empty ones too low, so the real gap may be much wider than r²SCAN's, as it was by 1.5 to 2 eV in our tests of three dioxides.", "r²SCAN+rVV10 can choose the wrong magnetic order, or give one to a crystal that really has none."], "caution": "The crystal's structure or ground state is in some doubt; see the notes after the results.", "values": {"mean_charges_e": {"Pu": 2.22, "Br": -0.51, "F": -0.69}, "charges_of_unlike_sites_e": {"Pu1": 2.15, "Pu2": 2.28, "Br1": -0.51, "Br2": -0.54, "Br3": -0.54, "Br4": -0.46, "Br5": -0.48, "Br6": -0.52, "F1": -0.73, "F2": -0.65}, "mean_basin_volumes_Å3": {"Pu": 19.1, "Br": 37.7, "F": 17.3}}, "structure": {"cell": {"a": 7.471, "b": 7.47, "c": 6.813, "alpha": 112.31, "beta": 92.28, "gamma": 115.48}, "sites": [["Pu", "1a", 0, 0, 0], ["Pu", "1a", 0.5195, 0.0656, 0.8185], ["Br", "1a", 0.1449, 0.7017, 0.8034], ["Br", "1a", 0.2193, 0.203, 0.7475], ["Br", "1a", 0.3981, 0.2459, 0.2515], ["Br", "1a", 0.3884, 0.8093, 0.3887], ["Br", "1a", 0.824, 0.7731, 0.22], ["Br", "1a", 0.8781, 0.3088, 0.2077], ["F", "1a", 0.7035, 0.8821, 0.7875], ["F", "1a", 0.7199, 0.3076, 0.7522]], "relaxed_in": "r²SCAN+rVV10", "starting_structure": "a calculated one from the Alexandria database"}, "ground_state": {"method": "r²SCAN+rVV10", "program": "our DFT code", "energy_above_hull_meV_per_atom": 118, "magnetic_order": "ferromagnetic", "kind_of_order_is_decided_in_this_method": false}, "notes_on_the_results": {"notes": ["The basins leave out 3% of the cell, where the density is under 0.001 electrons per bohr³.", "The remaining notes are on the crystal's structure and ground state.", "The crystal's relaxation moved far from the starting structure.", "The ground state's moments on plutonium are the spins alone, without the orbital moments that spin–orbit coupling brings. The real moments on plutonium, and their order, may be quite different, or they may vanish.", "The magnetic order is undecided, since the lowest states are too close to rank with confidence.", "The gap depends on the order: in r²SCAN+rVV10 and on the same k-points, another state, with opposed spins and no net moment, has a gap that is 0.09 eV wider."]}, "run_times": {"this_property": ["Our DFT code, r²SCAN+rVV10 single point with Bader charges (10 atoms, 150 k-points, spin-polarised): 6.2 min on 16 vCPUs (Intel Xeon)."]}}